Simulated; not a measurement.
{"formula": "YAgGe", "space_group": "P-62m", "property": "relaxed structure and formation energy", "method": {"name": "r²SCAN", "program": "dft", "known_error": "On alloys and other crystals with few anions or none in our tests, it missed measured formation enthalpies by 0.05 eV per atom and volumes by 1.5% on average. Its competing phases and elements may have used one too. Put on one zero, their energies agreed within 0.13 meV per atom in nine of ten, but about one magnetic run in fifty ended in another state."}, "notes": ["A learned potential took the relaxation's first steps, and DFT finished it. No distortion of lower symmetry was looked for, except any that an order of spins or orbitals brings, so the crystal may be unstable against one.", "The hull is built from a list of measured and predicted phases of these elements, in the same method. Most of those were relaxed by a learned potential and then loosely by DFT, which in a few left the potential's cell as it was.", "In our tests the cohesive energies of 22 transition metals missed by 0.4 eV per atom on average, and a compound carries its elements' errors in proportion.", "The states at the Fermi level are averaged over about 0.1 eV.", "A label such as Ge1 counts that element's sites, in the structure's order.", "The formation energy is relative to hcp Y (ferromagnetic in r²SCAN, unlike the real metal; the moments lower it by about 40 meV per atom), fcc Ag and diamond Ge.", "The relaxed crystal is itself among the listed phases, one from the Materials Project."], "structure": {"cell": {"a": 7.144, "c": 4.206}, "sites": [["Y", "3f", 0.4147, 0, 0], ["Ag", "3g", 0.7493, 0, 0.5], ["Ge", "1a", 0, 0, 0], ["Ge", "2d", "1/3", "2/3", 0.5]], "relaxed_in": "r²SCAN", "before_relaxation": {"source": "a calculated one from the Materials Project", "space_group": "P-62m", "cell": {"a": 7.141, "c": 4.211}, "sites": [["Y", "3f", 0.4145, 0, 0], ["Ag", "3g", 0.7493, 0, 0.5], ["Ge", "1a", 0, 0, 0], ["Ge", "2d", "1/3", "2/3", 0.5]]}}, "values": {"formation_energy_eV_per_atom": -0.72, "energy_above_hull_meV_per_atom": 0, "cohesive_energy_eV_per_atom": 4.34, "band_gap_eV": 0.0, "states_at_fermi_level_per_eV_per_atom": 0.1, "unenhanced_sommerfeld_coefficient_mJ_per_K2_per_mol_of_atoms": 0.24, "density_g_per_cm3": 7.22, "volume_Å3_per_atom": 20.66, "magnetic_order": "none", "dimensions_of_bonding": 3, "is_polar": false, "nearest_neighbours_Å": {"Ag–Ge": 2.72, "Y–Ge": 2.96}, "neighbours": {"Y": "5 Ge (1 at 2.96 and 4 at 3.01 Å) and 6 Ag (2 at 3.18 and 4 at 3.33 Å)", "Ag": "4 Ge (2 at 2.72 and 2 at 2.76 Å), 2 Ag at 3.10 Å and 6 Y (2 at 3.18 and 4 at 3.33 Å)", "Ge1": "6 Ag at 2.76 Å and 3 Y at 2.96 Å", "Ge2": "3 Ag at 2.72 Å and 6 Y at 3.01 Å"}, "shortest_distances_of_other_pairs_Å": {"Y–Y": 3.72}, "lowest_mixture_of_other_formulas": [{"formula": "YGe", "space_group": "Cmcm", "share_of_atoms": 0.667, "formation_energy_eV_per_atom": -0.977, "structure_is_from": "the Materials Project"}, {"formula": "Ag", "share_of_atoms": 0.333}], "energy_above_that_mixture_meV_per_atom": -69}, "notes_on_the_results": {"notes": ["Learned potentials relaxed some other structures of this formula and put them higher, and DFT didn't calculate them, so one may still be lower. The nearest are in space groups P6_3mc and P-6m2, and are estimated to lie about 40 and 125 meV per atom higher.", "No lower state came from starting with parallel spins.", "It has no gap, as the valence and conduction bands overlap, by at least 0.29 eV."]}, "run_times": {"relaxation_and_ground_state": ["The learned potential PET-MAD, first guess at the structure, which DFT may not use (9 atoms): 28 s on 4 vCPUs (Intel Xeon).", "r²SCAN single point, 5 runs (9 atoms): from 11 s (225 k-points, light settings) to 27 s (588 k-points) on 4 vCPUs (AMD EPYC), summing to 94 s.", "r²SCAN relaxation (9 atoms, 243 k-points, 5 steps): 25 s on 4 vCPUs (AMD EPYC).", "r²SCAN single point with band energies, 2 runs (9 atoms, 360 k-points): 15 s (bands at 120 k-points) and 19 s (bands at 323 k-points) on 16 vCPUs (AMD EPYC).", "r²SCAN single point with band energies, 2 runs (9 atoms, 360 k-points, bands at 29 k-points): 21 to 22 s each on 4 vCPUs (AMD EPYC).", "Together these used 22 vCPU-minutes."]}}